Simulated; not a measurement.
{"formula": "CrNi6In", "space_group": "P4/mmm", "property": "relaxed structure and formation energy", "method": {"name": "r²SCAN", "program": "dft", "known_error": "On magnetic metals in our tests, it missed measured formation enthalpies by 0.08 eV per atom and volumes by 2% on average. Its competing phases and elements may have used any of our builds. Put on one zero, their energies agreed within 0.13 meV per atom in nine of ten, but about one magnetic run in fifty ended in another state."}, "notes": ["A learned potential took the relaxation's first steps, and DFT finished it. No distortion of lower symmetry was looked for, except any that an order of spins or orbitals brings, so the crystal may be unstable against one.", "The hull is built from a list of measured and predicted phases of these elements, in the same method. Most of those were relaxed by a learned potential and then loosely by DFT, which in a few left the potential's cell as it was.", "In our tests the cohesive energies of 22 transition metals missed by 0.4 eV per atom on average, and a compound carries its elements' errors in proportion.", "The states at the Fermi level are averaged over about 0.1 eV.", "A label such as Ni1 counts that element's sites, in the structure's order.", "Our list of phases has no other structure of this formula, so none was compared.", "r²SCAN puts the magnetic metals Cr, Fe and Co too low in energy beside many of their compounds, so one that has been made can seem unstable, most of all where that element is among its competing phases. In our tests, the formation energies of CoSb, Co₂P, Zr₂Co, HfCo₂, FeGe, FeSi and Cr₃Si lay about 0.1 to 0.2 eV per atom above measured ones, but those of Pt's alloys with Cr or Fe (CrPt₃, FePt, FePt₃ and Fe₃Pt) lay about as far below.", "r²SCAN can give a metal moments that are too large, or that the real one lacks, and can choose the wrong order."], "caution": "Some of these results are doubtful; see the notes after them.", "structure": {"cell": {"a": 3.611, "c": 7.206}, "sites": [["Cr", "1a", 0, 0, 0], ["Ni", "1c", 0.5, 0.5, 0], ["Ni", "1d", 0.5, 0.5, 0.5], ["Ni", "4i", 0, 0.5, 0.2339], ["In", "1b", 0, 0, 0.5]], "relaxed_in": "r²SCAN", "before_relaxation": {"source": "a calculated one, made by putting other elements into a structure from the Materials Project or the Crystallography Open Database and relaxing it with the learned potential PET-OMat", "space_group": "P4/mmm", "cell": {"a": 3.64, "c": 7.218}, "sites": [["Cr", "1a", 0, 0, 0], ["Ni", "1c", 0.5, 0.5, 0], ["Ni", "1d", 0.5, 0.5, 0.5], ["Ni", "4i", 0, 0.5, 0.2302], ["In", "1b", 0, 0, 0.5]]}}, "values": {"formation_energy_eV_per_atom": -0.008, "energy_above_hull_meV_per_atom": 48, "cohesive_energy_eV_per_atom": 4.23, "band_gap_eV": 0.0, "states_at_fermi_level_per_eV_per_atom": 0.99, "unenhanced_sommerfeld_coefficient_mJ_per_K2_per_mol_of_atoms": 2.33, "density_g_per_cm3": 9.17, "volume_Å3_per_atom": 11.75, "magnetic_order": "ferrimagnetic", "kind_of_order_is_decided_in_this_method": false, "net_moment_μB_per_formula_unit": 1.36, "dimensions_of_bonding": 3, "is_polar": false, "nearest_neighbours_Å": {"Cr–Ni": 2.47, "Ni–Ni": 2.47, "Ni–In": 2.55}, "neighbours": {"Cr": "12 Ni (8 at 2.47 and 4 at 2.55 Å) [cuboctahedron]", "Ni1": "8 Ni at 2.47 Å and 4 Cr at 2.55 Å [cuboctahedron]", "Ni2": "4 In at 2.55 Å and 8 Ni at 2.63 Å [cuboctahedron]", "Ni3": "2 Cr at 2.47 Å, 8 Ni (2 at 2.47, 4 at 2.55 and 2 at 2.63 Å) and 2 In at 2.63 Å [cuboctahedron]", "In": "12 Ni (4 at 2.55 and 8 at 2.63 Å) [cuboctahedron]"}, "shortest_distances_of_other_pairs_Å": {"Cr–In": 3.6, "Cr–Cr": 3.61, "In–In": 3.61}, "lowest_mixture_of_other_formulas": [{"formula": "Ni", "share_of_atoms": 0.625}, {"formula": "NiIn", "space_group": "P6/mmm", "share_of_atoms": 0.25, "formation_energy_eV_per_atom": -0.222, "structure_is_from": "the Materials Project"}, {"formula": "Cr", "share_of_atoms": 0.125}], "energy_above_that_mixture_meV_per_atom": 48}, "notes_on_the_results": {"notes": ["The formation energy is relative to antiferromagnetic bcc Cr, ferromagnetic fcc Ni and tetragonal In.", "The magnetic order is undecided, since the lowest states are too close to rank with confidence."]}, "run_times": {"relaxation_and_ground_state": ["The learned potential PET-OMat, first guess at the structure, which DFT may not use (8 atoms): 9 s on 4 vCPUs (AMD EPYC).", "r²SCAN single point, 2 runs (spin-polarised): 36 s (16 atoms, 256 k-points, light settings) and 92 s (8 atoms, 100 k-points) on 4 vCPUs.", "r²SCAN relaxation, 2 runs (spin-polarised, 5 steps): 27 s (8 atoms, 384 k-points) and 1.8 min (16 atoms, 512 k-points) on 4 vCPUs (Intel Xeon).", "r²SCAN relaxation (32 atoms, 96 k-points, spin-polarised, 4 steps): 87 s on 16 vCPUs (AMD EPYC).", "r²SCAN single point, 12 runs: from 8 s (8 atoms, 486 k-points, light settings) to 7.5 min (32 atoms, 256 k-points, spin-polarised) on 4 vCPUs (Intel Xeon), summing to 17 min.", "r²SCAN single point with band energies (8 atoms, 1,024 k-points, bands at 234 k-points, spin-polarised): 38 s on 4 vCPUs (Intel Xeon 6975P-C).", "Together these used 1.9 vCPU-hours."]}}